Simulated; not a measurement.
{"subject": "A step of wet etching: the Sn–O bond of Sn(OH)₃–OGa(OH)₂(H₂O), attacked in water by HF₂⁻, with 3 further water molecules", "context": "The cluster is a free molecule that stands for one site of an oxide of In, Ga, Zn or Sn, such as IGZO or ITO, with no lattice to hold it. A metal starts with at most four neighbours here, fewer than it has in many solids, and so may react far more easily than its film. Its levels include its uptake of water, which is taken to be fast, so they aren't like for like with a nonmetal's. It can take up only the case's own few waters, which it shares with any second metal, so it may still have too few. The etchant is met in buffered and dilute HF. Clusters and etchants are crossed systematically, so this needn't be a workable etch, and one step's rate isn't a film's etch rate.", "cluster_smiles": "[OH][Ga]([OH])(<-[OH2])[O:2][Sn:1]([OH])([OH])[OH]", "etchant_smiles": "[F-:3].F", "numbered_atoms": "1 is the centre, 2 leaves it, and 3 or an atom like it attacks. Protons on N, O, S and halogens are free to move, so the names are of the starting forms.", "total_charge": -1, "method": {"search": "A learned potential (OrbMol-v2), with a correction for the solvent that we fitted to DFT, searched at random for the complexes, intermediates and saddles, with protons passing directly or by way of the other molecules. It kept only paths on which the named etchant breaks the named bond, though a water may bind the centre too, and which leave the cluster's other bonds whole. So an attack by another of the molecules, on another bond or on a capping group may be faster. It also left out structures with a further bridge to a metal, which can be much lower. Most of that search ran on a quicker network that we taught to copy the potential, which then refined the lowest. A second search tried more of the waters on each metal, and other ways of sharing them and their protons, at the minima and saddles of the likelier paths, and a third did so again at those that then seemed to decide the barrier. DFT converged those that seemed clearly lower, and ωB97M-V chose among them. B3LYP-D4 binds each of a metal's ligands about 10 kJ/mol more weakly than ωB97M-V. That, and its liking for H₃O⁺, were then allowed for in choosing those forms, the paths and the side wells. All structures are closed shells, so no path by way of radicals, or of the solid's own electrons and holes, was searched.", "structures_and_vibrations": "B3LYP-D4 in PySCF, in a C-PCM continuum of water with SMD's radii (but at least 2 Å for metals), then converged the lowest candidates, followed each saddle downhill to both its ends by relaxations in short steps, and gave the vibrations, by differences of its forces. Its basis is def2-SVP on H to F, and def2-TZVP on heavier atoms without the main groups' f functions, with diffuse functions on N, chalcogens and halogens. Every structure, vibration and energy here is from DFT or beyond. ", "energies": "Final energies are single points by PySCF, in the def2-TZVPD basis with density fitting, in SMD's continuum of water at 25 °C, with SMD18's radii for Br and I and at least 2 Å for each metal. Elements past Kr have def2's scalar-relativistic core potentials, and there is no other relativity, no spin–orbit coupling and no counterpoise correction. The second continuum is C-PCM, with 1.2 times the van der Waals radii (1.32 Å for H, and at least 2.4 Å for metals) and no surface tensions. The values in a vacuum are on the same structures. There most ions with two or more negative charges don't bind their last electrons, which only the basis holds in. CCSD(T) is a composite estimate of its basis limit in a vacuum, with ωB97M-V's solvation energy added: Hartree–Fock in quadruple zeta, MP2's correlation extrapolated from triple and quadruple zeta (both by PySCF), and Psi4's DLPNO-CCSD(T) less its local MP2 in triple zeta, with its normal cut-offs, but for a tight one on pairs and looser ones on triples. The bases are jun-cc-pV(n+d)Z for H, B to F and Al to Cl, cc-pwCVnZ for the d block, and aug-cc-pwCVnZ less its highest diffuse shell for the heavier p block, with core potentials from Cu on. The d block's outer cores and the heavier p block's d shells are correlated, and other cores are frozen. On 14 small reactions of ours, the local approximation was 0.014 eV (0.6% of their mean size) from canonical CCSD(T) on average, and at most 0.04 eV (3%), and bound every complex a little too weakly.", "charges_and_bond_orders": "Charges, Wiberg's bond orders (both in intrinsic atomic orbitals) and frontier levels are ωB97M-V's in SMD. Atoms are numbered by their lines in that point's own structure, and angles are in degrees.", "free_energies": "A free energy adds to each method's energy the zero-point and thermal terms of a rigid rotor and harmonic oscillator, with Grimme's free-rotor entropy for soft modes, at 1 mol/L. Each state is the lowest arrangement that was found for it, with no symmetry number or entropy of conformers, so values are for one bond. Changes of conformer and of hydrogen bonds, the moves of protons away from an intermediate's centre or within the reactants' and products' complexes, and a metal's uptake of water are all taken to be fast.", "barriers_and_rates": "The barrier is the largest rise in free energy along the path, from the separate reactants, their complex, or any intermediate that is reached before that rise's top. B3LYP-D4, with estimated thermal terms, judges which minima off the path are so reached. But where such a minimum seemed deep enough to raise the barrier, and its way in lay within about 30 kJ/mol of that top, ωB97M-V at 25 °C settles it for all methods. Every method's barrier is along the path that is lowest by ωB97M-V, which needn't be its own lowest. Rates are Eyring's, with no tunnelling or recrossing. The continuum is that of pure water at 25 °C at every temperature, which is a rough stand-in for a hot or concentrated bath, and its own entropy is counted in the energy. Bringing molecules together costs a gas's entropy here, so a barrier from the separate reactants probably grows too fast with temperature, by roughly 15 kJ/mol in 100 K, and these rates give no reliable activation energy."}, "known_errors": "These calculations missed their check against measurements, in every method. On 31 measured rates of molecules in water, ωB97M-V's barriers are 13 kJ/mol (17%) off on average, which is over a hundredfold in rate. It orders 49 of 53 clearly different pairs of molecules' rates rightly, but its differences are about as far off as the measured ones are large. Against 19 etch rates of Si, Ge and their compounds, each taken as one site's barrier, it's 27 kJ/mol (30%) off, and orders only 16 of 21 clear pairs rightly, so it doesn't predict selectivities. Its 22 activation energies are 30 kJ/mol (51%) too low on average. No molecule tested an oxidation, fluoride's attack on Si, or any bond of Si or Ge but Si–O, and nothing tested HfO₂, ZrO₂, a low-k film or any III–V compound but AlN. For metals, ωB97M-V's barriers are 15 kJ/mol (29%) too low on average for eight exchanges on dissolved Al and Ga. Against nine etch rates of metals' oxides they are 44 (54%) too low, and order only 8 of 14 clear pairs rightly. In our own tests, three new searches in place of the one, with an earlier and less thorough way of following them up, moved 102 barriers by 4 kJ/mol (6%) on average, 13 of them by over 10, and by at most 26. Converging and vibrating the structures again in a triple-zeta basis on every atom moved 21 smaller cases' barriers by 1.2 kJ/mol (1.4%) on average, and by at most 4. The forces leave out the grid's response. Adding it, on a finer grid, moved 34 structures' free energies by 0.3 kJ/mol on average (0.4% of a typical barrier), and by at most 3.", "separate_reactants": {"about": "The zero of every level is the cluster alone at 1 mol/L, and the etchant together with its waters at 1 mol/L, each in the continuum. Its metal has taken up no more water there, so the other levels include any that it then binds. The etchant's waters are arranged as in a further search, for forms with fewer hydrogen bonds, whose softer vibrations lower the free energy. ", "cluster": {"centre": "Sn6", "centre's_charge": 2.03, "centre's_neighbours": [{"atoms": "Sn6–O5", "group": "O(Ga), which leaves", "length_ang": 1.947, "bond_order": 0.76, "charge": -1.02, "hydrogen_bonds_accepted": 0}, {"atoms": "Sn6–O7", "group": "OH", "length_ang": 1.979, "bond_order": 0.71, "charge": -0.91, "hydrogen_bonds_accepted": 0, "angle_from_the_leaving_atom": 117}, {"atoms": "Sn6–O8", "group": "OH", "length_ang": 1.977, "bond_order": 0.72, "charge": -0.91, "hydrogen_bonds_accepted": 0, "angle_from_the_leaving_atom": 114}, {"atoms": "Sn6–O9", "group": "OH", "length_ang": 2.014, "bond_order": 0.6, "charge": -0.88, "hydrogen_bonds_accepted": 1, "angle_from_the_leaving_atom": 103}], "highest_filled_eV": -10.922, "lowest_empty_eV": -0.224}, "etchant_with_its_waters": {"molecules": "HF₂⁻ + 3 H₂O", "highest_filled_eV": -11.33, "imaginary_modes_counted_as_real_per_cm": ["52i"]}}, "mechanism": "binding first: the metal takes a new group, beside its waters or in place of one, and the bond breaks afterwards", "lowest_path_found": [{"point": "the reactants' complex", "molecules": "GaSnH₁₃O₁₀ + F⁻ + HF", "free_energy_at_25_C_kJ_per_mol": {"ωB97M-V": -57.9, "PBE0-D3(BJ)": -46.6, "r²SCAN-D4": -77.0, "LC-ωPBE-D3(BJ)": -49.6, "ωB97M-V in C-PCM": -77.2}, "energy_without_thermal_terms_by_ωB97M-V_kJ_per_mol": -153.8, "centre": "Sn6", "centre's_charge": 1.95, "centre's_neighbours": [{"atoms": "Sn6–O5", "group": "OH(Ga), which leaves", "length_ang": 2.18, "bond_order": 0.36, "charge": -0.84, "hydrogen_bonds_accepted": 0}, {"atoms": "Sn6–O7", "group": "OH", "length_ang": 2.033, "bond_order": 0.59, "charge": -0.97, "hydrogen_bonds_accepted": 0, "angle_from_the_leaving_atom": 92}, {"atoms": "Sn6–O8", "group": "OH", "length_ang": 2.058, "bond_order": 0.53, "charge": -0.9, "hydrogen_bonds_accepted": 1, "angle_from_the_leaving_atom": 83}, {"atoms": "Sn6–O9", "group": "OH₂", "length_ang": 2.214, "bond_order": 0.34, "charge": -0.75, "hydrogen_bonds_accepted": 0, "angle_from_the_leaving_atom": 85}, {"atoms": "Sn6–O13", "group": "OH", "length_ang": 2.089, "bond_order": 0.48, "charge": -0.86, "hydrogen_bonds_accepted": 1, "angle_from_the_leaving_atom": 85}, {"atoms": "Sn6–O14", "group": "OH", "length_ang": 2.034, "bond_order": 0.59, "charge": -0.97, "hydrogen_bonds_accepted": 0, "angle_from_the_leaving_atom": 170}]}, {"point": "saddle 1", "what": "Between the two ends of its descents, Sn6–F10 forms and H15 moves from F10 to O1.", "unstable_mode_per_cm": "44i", "that_mode_mostly_changes": ["Sn6–F10"], "free_energy_at_25_C_kJ_per_mol": {"ωB97M-V": -25.6, "PBE0-D3(BJ)": -15.7, "r²SCAN-D4": -42.8, "LC-ωPBE-D3(BJ)": -15.9, "ωB97M-V in C-PCM": -38.1}, "energy_without_thermal_terms_by_ωB97M-V_kJ_per_mol": -121.0, "centre": "Sn6", "centre's_charge": 1.95, "centre's_neighbours": [{"atoms": "Sn6–O5", "group": "OH(Ga), which leaves", "length_ang": 2.159, "bond_order": 0.38, "charge": -0.85, "hydrogen_bonds_accepted": 0}, {"atoms": "Sn6–O7", "group": "OH", "length_ang": 2.012, "bond_order": 0.62, "charge": -0.96, "hydrogen_bonds_accepted": 0, "angle_from_the_leaving_atom": 92}, {"atoms": "Sn6–O8", "group": "OH", "length_ang": 2.034, "bond_order": 0.61, "charge": -0.96, "hydrogen_bonds_accepted": 0, "angle_from_the_leaving_atom": 171}, {"atoms": "Sn6–O9", "group": "OH", "length_ang": 2.04, "bond_order": 0.56, "charge": -0.88, "hydrogen_bonds_accepted": 1, "angle_from_the_leaving_atom": 82}, {"atoms": "Sn6–F10", "group": "FH", "length_ang": 3.107, "bond_order": 0.05, "charge": -0.6, "hydrogen_bonds_accepted": 0, "angle_from_the_leaving_atom": 90}, {"atoms": "Sn6–O13", "group": "OH", "length_ang": 1.995, "bond_order": 0.67, "charge": -0.96, "hydrogen_bonds_accepted": 0, "angle_from_the_leaving_atom": 91}], "other_changing_bonds": [{"atoms": "O1–H15", "length_ang": 1.353, "bond_order": 0.3}, {"atoms": "F10–H15", "length_ang": 1.04, "bond_order": 0.52}]}, {"point": "intermediate 1", "what": "an intermediate with the bond whole, and a new group other than water on the metal", "molecules": "GaSnH₁₀O₈F + F⁻ + 2 H₂O", "free_energy_at_25_C_kJ_per_mol": {"ωB97M-V": -77.2, "PBE0-D3(BJ)": -71.1, "r²SCAN-D4": -95.5, "LC-ωPBE-D3(BJ)": -71.6, "ωB97M-V in C-PCM": -99.2}, "energy_without_thermal_terms_by_ωB97M-V_kJ_per_mol": -174.3, "centre": "Sn6", "centre's_charge": 1.99, "centre's_neighbours": [{"atoms": "Sn6–O5", "group": "OH(Ga), which leaves", "length_ang": 2.16, "bond_order": 0.37, "charge": -0.85, "hydrogen_bonds_accepted": 0}, {"atoms": "Sn6–O7", "group": "OH", "length_ang": 2.046, "bond_order": 0.56, "charge": -0.91, "hydrogen_bonds_accepted": 1, "angle_from_the_leaving_atom": 91}, {"atoms": "Sn6–O8", "group": "OH", "length_ang": 2.057, "bond_order": 0.53, "charge": -0.89, "hydrogen_bonds_accepted": 1, "angle_from_the_leaving_atom": 85}, {"atoms": "Sn6–O9", "group": "OH", "length_ang": 2.03, "bond_order": 0.59, "charge": -0.97, "hydrogen_bonds_accepted": 0, "angle_from_the_leaving_atom": 92}, {"atoms": "Sn6–F11", "group": "F", "length_ang": 2.024, "bond_order": 0.45, "charge": -0.69, "hydrogen_bonds_accepted": 0, "angle_from_the_leaving_atom": 170}, {"atoms": "Sn6–O13", "group": "OH₂", "length_ang": 2.188, "bond_order": 0.36, "charge": -0.75, "hydrogen_bonds_accepted": 0, "angle_from_the_leaving_atom": 85}]}, {"point": "saddle 2", "what": "Between the two ends of its descents, Sn6–O5 breaks.", "unstable_mode_per_cm": "83i", "that_mode_mostly_changes": ["O5–Sn6"], "free_energy_at_25_C_kJ_per_mol": {"ωB97M-V": -38.8, "PBE0-D3(BJ)": -37.7, "r²SCAN-D4": -56.8, "LC-ωPBE-D3(BJ)": -33.9, "ωB97M-V in C-PCM": -62.0}, "energy_without_thermal_terms_by_ωB97M-V_kJ_per_mol": -135.5, "centre": "Sn6", "centre's_charge": 2.01, "centre's_neighbours": [{"atoms": "Sn6–O5", "group": "OH(Ga), which leaves", "length_ang": 3.038, "bond_order": 0.06, "charge": -0.89, "hydrogen_bonds_accepted": 1}, {"atoms": "Sn6–O7", "group": "OH₂", "length_ang": 2.152, "bond_order": 0.38, "charge": -0.76, "hydrogen_bonds_accepted": 0, "angle_from_the_leaving_atom": 84}, {"atoms": "Sn6–O8", "group": "OH", "length_ang": 1.995, "bond_order": 0.67, "charge": -0.94, "hydrogen_bonds_accepted": 0, "angle_from_the_leaving_atom": 168}, {"atoms": "Sn6–O9", "group": "OH", "length_ang": 1.99, "bond_order": 0.68, "charge": -0.95, "hydrogen_bonds_accepted": 0, "angle_from_the_leaving_atom": 61}, {"atoms": "Sn6–F11", "group": "F", "length_ang": 2.027, "bond_order": 0.46, "charge": -0.69, "hydrogen_bonds_accepted": 0, "angle_from_the_leaving_atom": 93}, {"atoms": "Sn6–O13", "group": "OH", "length_ang": 2.018, "bond_order": 0.59, "charge": -0.88, "hydrogen_bonds_accepted": 1, "angle_from_the_leaving_atom": 77}]}, {"point": "the products' complex", "molecules": "SnH₅O₄F₂⁻ + GaH₅O₄ + 2 H₂O", "free_energy_at_25_C_kJ_per_mol": {"ωB97M-V": -90.1, "PBE0-D3(BJ)": -81.2, "r²SCAN-D4": -106.2, "LC-ωPBE-D3(BJ)": -81.8, "ωB97M-V in C-PCM": -107.0}, "energy_without_thermal_terms_by_ωB97M-V_kJ_per_mol": -183.5, "centre": "Sn6", "centre's_charge": 2.0, "centre's_neighbours": [{"atoms": "Sn6–O5", "group": "OH₂(Ga), which leaves", "length_ang": 3.956, "bond_order": 0, "charge": -0.74, "hydrogen_bonds_accepted": 0}, {"atoms": "Sn6–O7", "group": "OH₂", "length_ang": 2.168, "bond_order": 0.37, "charge": -0.74, "hydrogen_bonds_accepted": 0}, {"atoms": "Sn6–O8", "group": "OH", "length_ang": 2.034, "bond_order": 0.59, "charge": -0.98, "hydrogen_bonds_accepted": 0}, {"atoms": "Sn6–O9", "group": "OH", "length_ang": 2.033, "bond_order": 0.59, "charge": -0.97, "hydrogen_bonds_accepted": 0}, {"atoms": "Sn6–F10", "group": "F", "length_ang": 2.068, "bond_order": 0.38, "charge": -0.66, "hydrogen_bonds_accepted": 1}, {"atoms": "Sn6–F11", "group": "F", "length_ang": 2.033, "bond_order": 0.43, "charge": -0.71, "hydrogen_bonds_accepted": 0}, {"atoms": "Sn6–O13", "group": "OH", "length_ang": 2.064, "bond_order": 0.51, "charge": -0.88, "hydrogen_bonds_accepted": 1}]}], "barrier": {"at_25_C_kJ_per_mol": {"ωB97M-V": 38.4, "PBE0-D3(BJ)": 33.4, "r²SCAN-D4": 38.7, "LC-ωPBE-D3(BJ)": 37.7, "ωB97M-V in C-PCM": 39.1}, "range_over_the_methods_kJ_per_mol": 5.7, "that_range_as_percent_of_ωB97M-V's_barrier": 15, "by_ωB97M-V_it_runs": "from intermediate 1 to saddle 2", "its_parts_by_ωB97M-V_kJ_per_mol": {"energy_in_a_vacuum": 23.8, "the_continuum": 15.0, "zero_point_energy": -0.5, "thermal_enthalpy": -0.8, "minus_T_times_entropy": 0.9}, "the_same_rise_by_the_structures'_B3LYP-D4_kJ_per_mol": 35.5}, "rates": [{"celsius": 25, "barrier_by_ωB97M-V_kJ_per_mol": 38.4, "log10_of_the_rate_per_second_with_1_mol_per_L_of_etchant": {"ωB97M-V": 6.1, "PBE0-D3(BJ)": 6.9, "r²SCAN-D4": 6.0, "LC-ωPBE-D3(BJ)": 6.2, "ωB97M-V in C-PCM": 5.9}}, {"celsius": 80, "barrier_by_ωB97M-V_kJ_per_mol": 38.9, "log10_of_the_rate_per_second_with_1_mol_per_L_of_etchant": {"ωB97M-V": 7.1, "PBE0-D3(BJ)": 7.9, "r²SCAN-D4": 7.1, "LC-ωPBE-D3(BJ)": 7.2, "ωB97M-V in C-PCM": 7.1}}], "other_minima": [{"point": "intermediate 2", "what": "an intermediate with the bond whole, and a new group other than water on the metal", "molecules": "GaSnH₁₀O₈F + F⁻ + 2 H₂O", "free_energy_at_25_C_kJ_per_mol": {"ωB97M-V": -61.5, "PBE0-D3(BJ)": -54.1, "r²SCAN-D4": -80.0, "LC-ωPBE-D3(BJ)": -53.3, "ωB97M-V in C-PCM": -80.8}, "energy_without_thermal_terms_by_ωB97M-V_kJ_per_mol": -162.1, "centre": "Sn6", "centre's_charge": 1.97, "centre's_neighbours": [{"atoms": "Sn6–O5", "group": "O(Ga), which leaves", "length_ang": 2.015, "bond_order": 0.6, "charge": -1.0, "hydrogen_bonds_accepted": 1}, {"atoms": "Sn6–O7", "group": "OH₂", "length_ang": 2.228, "bond_order": 0.32, "charge": -0.75, "hydrogen_bonds_accepted": 0, "angle_from_the_leaving_atom": 91}, {"atoms": "Sn6–O8", "group": "OH", "length_ang": 2.029, "bond_order": 0.6, "charge": -0.96, "hydrogen_bonds_accepted": 0, "angle_from_the_leaving_atom": 169}, {"atoms": "Sn6–O9", "group": "OH", "length_ang": 2.03, "bond_order": 0.59, "charge": -0.97, "hydrogen_bonds_accepted": 0, "angle_from_the_leaving_atom": 93}, {"atoms": "Sn6–F11", "group": "F", "length_ang": 2.023, "bond_order": 0.45, "charge": -0.69, "hydrogen_bonds_accepted": 0, "angle_from_the_leaving_atom": 91}, {"atoms": "Sn6–O13", "group": "OH₂", "length_ang": 2.269, "bond_order": 0.3, "charge": -0.74, "hydrogen_bonds_accepted": 0, "angle_from_the_leaving_atom": 85}], "imaginary_modes_counted_as_real_per_cm": ["50i"]}], "ways_into_side_wells": [{"from": "intermediate 1", "to": "intermediate 2", "point": "saddle 3", "what": "Between the two ends of its descents, H20 moves from O12 to O9 and H26 moves from O5 to O12.", "unstable_mode_per_cm": "1088i", "that_mode_mostly_changes": ["O9–H20", "O12–H20", "O5–H26", "O12–H26"], "free_energy_at_25_C_kJ_per_mol": {"ωB97M-V": -42.3, "PBE0-D3(BJ)": -45.0, "r²SCAN-D4": -75.2, "LC-ωPBE-D3(BJ)": -43.8, "ωB97M-V in C-PCM": -66.7}, "energy_without_thermal_terms_by_ωB97M-V_kJ_per_mol": -124.2, "centre": "Sn6", "centre's_charge": 1.98, "centre's_neighbours": [{"atoms": "Sn6–O5", "group": "O(Ga), which leaves", "length_ang": 2.057, "bond_order": 0.52, "charge": -0.96, "hydrogen_bonds_accepted": 1}, {"atoms": "Sn6–O7", "group": "OH", "length_ang": 2.061, "bond_order": 0.52, "charge": -0.91, "hydrogen_bonds_accepted": 1, "angle_from_the_leaving_atom": 89}, {"atoms": "Sn6–O8", "group": "OH", "length_ang": 2.032, "bond_order": 0.6, "charge": -0.96, "hydrogen_bonds_accepted": 0, "angle_from_the_leaving_atom": 179}, {"atoms": "Sn6–O9", "group": "OH", "length_ang": 2.135, "bond_order": 0.43, "charge": -0.83, "hydrogen_bonds_accepted": 1, "angle_from_the_leaving_atom": 86}, {"atoms": "Sn6–F11", "group": "F", "length_ang": 2.03, "bond_order": 0.44, "charge": -0.69, "hydrogen_bonds_accepted": 0, "angle_from_the_leaving_atom": 90}, {"atoms": "Sn6–O13", "group": "OH₂", "length_ang": 2.179, "bond_order": 0.36, "charge": -0.75, "hydrogen_bonds_accepted": 0, "angle_from_the_leaving_atom": 90}], "other_changing_bonds": [{"atoms": "O5–H26", "length_ang": 1.306, "bond_order": 0.33}, {"atoms": "O9–H20", "length_ang": 1.253, "bond_order": 0.39}, {"atoms": "O12–H20", "length_ang": 1.176, "bond_order": 0.46}, {"atoms": "O12–H26", "length_ang": 1.136, "bond_order": 0.5}]}], "net_reaction": {"about": "That bond's reaction with the neutral reagent, between separate molecules in the continuum with no explicit water, each at 1 mol/L but for water, which is pure. Against eight measured equilibria, ωB97M-V's net reactions are 28 kJ/mol (109%) too favourable for the four in which HF replaces a borate's OH, and 6 (47%) off on average for the rest. Against the NBS tables (Wagman et al., J. Phys. Chem. Ref. Data 11, Suppl. 2, 1982), ωB97M-V in SMD hydrates a lone HF 14 kJ/mol (43%) too weakly, and a water 4 kJ/mol (16%) too strongly, which by itself makes the side with HF too high.", "smiles": "F + [OH][Ga]([OH])(<-[OH2])[O][Sn]([OH])([OH])[OH] >> [OH][Ga]([OH])([OH])<-[OH2] + [OH][Sn]([OH])([OH])[F]", "free_energy_at_25_C_kJ_per_mol": {"ωB97M-V": -26.7, "PBE0-D3(BJ)": -22.5, "r²SCAN-D4": -25.0, "LC-ωPBE-D3(BJ)": -26.4, "CCSD(T)": -21.6, "ωB97M-V in C-PCM": -17.7}, "energy_without_thermal_terms_by_ωB97M-V_kJ_per_mol": -3.4}, "other_saddles_or_held_points": {"about": "These are the structures' own B3LYP-D4 energies, with no thermal terms, above the reactants' complex. None is on the paths above.", "list": [{"between": ["the products' complex", "an intermediate with the bond whole, and a new group other than water on the metal"], "is_a_saddle": true, "energy_kJ_per_mol": 4.5, "changing_bonds_ang": ["O–Sn 3.04"]}, {"between": ["intermediate 1", "an intermediate with the bond whole, and a new group other than water on the metal"], "is_a_saddle": true, "energy_kJ_per_mol": 12.5, "changing_bonds_ang": ["Sn–F 3.01"]}, {"between": ["the products' complex", "an intermediate with the bond whole, and a new group other than water on the metal"], "is_a_saddle": true, "energy_kJ_per_mol": 23.3, "changing_bonds_ang": ["O–Sn 3.22"]}, {"between": ["intermediate 1", "an intermediate with the bond whole, and a new group other than water on the metal"], "is_a_saddle": true, "energy_kJ_per_mol": 23.6, "changing_bonds_ang": ["O–Sn 2.47", "O–H 1.16", "F–H 1.49", "O–H 1.02", "O–H 1.27"]}, {"between": ["the reactants' complex", "intermediate 2"], "is_a_saddle": true, "energy_kJ_per_mol": 39.9, "changing_bonds_ang": ["Sn–F 2.90"]}]}, "starts_in_the_search": 9645, "series": ["Sn(OH)₃ bound to a metal through O, in which what changes is the group that leaves", "Sn(OH)₃–OGa(OH)₂(H₂O) with each etchant"], "structures_ang": {"the separate cluster": ["O -2.381 1.336 1.273", "Ga -0.571 1.055 1.256", "O 0.352 1.972 2.545", "O -0.323 -0.885 1.705", "O 0.093 1.187 -0.459", "Sn 0.499 -0.240 -1.719", "O -0.702 -0.440 -3.279", "O 2.225 -0.021 -2.659", "O 0.503 -1.881 -0.553", "H -2.714 1.474 2.173", "H 1.310 1.914 2.405", "H 0.316 -1.042 2.421", "H -0.012 -1.418 0.903", "H -1.635 -0.501 -3.011", "H 2.954 0.146 -2.037", "H 0.086 -2.656 -0.966"], "the reactants' complex": ["O -1.322 -2.563 -0.552", "Ga -1.809 -0.551 -0.820", "O -2.768 -0.958 -2.334", "O -2.410 -0.498 0.950", "O 0.088 -0.222 -0.936", "Sn 1.471 -0.275 0.748", "O 2.986 -0.937 -0.434", "O 0.704 -2.169 0.991", "O -0.222 0.549 1.913", "F -0.604 2.717 0.648", "F 3.052 2.031 -1.749", "O -2.143 1.501 -0.916", "O 1.849 1.724 0.272", "O 2.466 -0.240 2.522", "H -1.023 -2.998 -1.367", "H -3.179 -0.171 -2.720", "H 0.587 -2.394 1.927", "H 2.492 1.916 -0.850", "H 3.283 -0.233 -1.033", "H -1.084 0.066 1.694", "H -2.591 -1.389 1.283", "H -2.031 1.872 -1.805", "H -1.520 2.035 -0.301", "H 3.368 -0.574 2.397", "H 1.010 2.247 0.302", "H -0.402 1.477 1.552", "H 0.271 0.576 -1.457", "H -0.518 -2.539 0.074"], "saddle 1": ["O 0.242 -1.535 -1.957", "Ga 0.974 0.123 -1.433", "O 2.263 1.078 -2.339", "O -0.611 1.087 -2.328", "O 0.421 0.610 0.330", "Sn -0.390 -0.721 1.825", "O -0.377 0.736 3.212", "O -1.059 -2.205 3.043", "O 1.503 -1.478 1.754", "F -0.252 -3.077 -0.195", "F -2.623 1.164 -0.917", "O -1.187 2.775 0.531", "O -2.136 -0.789 0.861", "O 2.512 -0.987 -0.568", "H -0.041 -2.415 -0.969", "H 1.885 1.732 -2.944", "H -0.242 1.607 2.805", "H -1.478 1.110 -1.760", "H -0.427 2.007 -2.578", "H -0.354 -2.513 3.634", "H 1.522 -2.403 2.048", "H 3.323 -0.463 -0.468", "H -1.852 2.276 -0.018", "H -0.941 3.545 -0.004", "H -2.248 -0.065 0.197", "H -0.089 1.464 0.358", "H 2.222 -1.247 0.370", "H -0.559 -1.413 -2.489"], "intermediate 1": ["O -0.704 -1.371 -2.144", "Ga 1.057 -1.007 -1.480", "O 2.260 -0.737 -2.832", "O 1.485 -2.412 -0.371", "O 0.732 0.584 -0.493", "Sn -1.142 1.431 0.168", "O -0.343 1.891 1.995", "O -1.859 0.856 -1.672", "O -0.614 3.292 -0.448", "F -2.092 -2.473 -0.493", "F -3.021 1.905 0.752", "O 2.108 0.901 1.855", "O -1.531 -0.548 1.016", "O 0.699 -1.568 2.086", "H -1.273 -1.947 -1.468", "H 2.127 0.124 -3.258", "H -2.828 0.802 -1.666", "H 2.419 -2.661 -0.435", "H -0.810 1.421 2.704", "H 2.846 1.475 2.105", "H -0.764 3.380 -1.402", "H -1.823 -1.301 0.390", "H 1.269 1.398 2.064", "H 1.283 -0.794 2.217", "H -0.711 -0.907 1.476", "H 1.414 0.710 0.212", "H 1.032 -1.960 1.237", "H -1.215 -0.486 -2.115"], "saddle 2": ["O -0.815 0.726 1.620", "Ga -0.511 -1.104 1.597", "O -0.800 -1.699 -0.230", "O -1.611 -2.199 2.571", "O 1.328 -1.205 1.792", "Sn 2.482 0.430 -0.494", "O 0.636 1.528 -0.352", "O 3.116 1.833 -1.763", "O 2.920 0.955 1.375", "F -2.639 -0.488 -1.347", "F 4.116 -0.755 -0.671", "O -3.407 1.033 0.641", "O 1.407 -0.985 -1.449", "O -1.011 1.257 -2.376", "H -1.750 0.912 1.372", "H 0.029 -1.471 -0.758", "H -3.198 0.432 -0.124", "H -1.649 -1.932 3.502", "H 0.031 1.447 -1.158", "H 1.972 -1.748 -1.655", "H 2.464 0.266 1.907", "H -1.686 0.609 -2.027", "H -4.048 0.545 1.179", "H -1.502 2.073 -2.556", "H -1.589 -1.225 -0.701", "H 1.673 -2.109 1.768", "H 3.991 1.609 -2.120", "H 0.054 1.268 0.455"], "the products' complex": ["O 1.033 1.783 3.683", "Ga 0.662 1.642 1.890", "O 2.071 1.234 0.747", "O -0.184 3.053 1.047", "O -0.493 0.089 1.842", "Sn 0.601 -1.896 -1.399", "O 0.867 0.254 -1.340", "O 0.386 -3.918 -1.354", "O 0.515 -1.790 -3.427", "F -1.441 -1.579 -1.323", "F 2.634 -1.929 -1.400", "O -1.152 1.971 -1.242", "O 0.635 -1.833 0.663", "O -2.626 0.124 0.254", "H 1.622 2.529 3.870", "H 2.692 0.604 1.142", "H 0.341 -4.278 -2.253", "H -0.875 3.456 1.594", "H -1.881 1.438 -0.864", "H -2.288 -0.605 -0.328", "H 0.764 -0.905 -3.734", "H 1.405 0.593 -0.547", "H -3.520 -0.130 0.530", "H -0.815 2.468 -0.450", "H 0.387 -2.692 1.039", "H -0.033 -0.725 1.380", "H -1.357 0.199 1.350", "H 0.050 0.844 -1.368"], "intermediate 2": ["O -1.629 1.577 1.879", "Ga -1.209 -0.188 1.462", "O -2.181 -0.461 -0.223", "O -1.879 -1.454 2.608", "O 0.584 -0.299 1.102", "Sn 1.691 1.154 0.251", "O -0.122 2.397 -0.112", "O 2.583 2.558 -0.911", "O 2.037 2.080 2.023", "F -1.239 1.068 -2.002", "F 3.326 -0.036 0.221", "O -1.750 -2.952 -0.973", "O 1.131 0.157 -1.710", "O 0.850 -2.338 -0.561", "H -2.581 1.755 1.858", "H -2.095 -1.408 -0.555", "H 3.411 2.206 -1.272", "H -1.257 -2.189 2.715", "H -0.621 2.026 -0.904", "H -1.848 0.145 -0.969", "H 2.563 2.882 1.883", "H 1.071 -0.814 -1.541", "H -0.767 -2.879 -0.877", "H 1.600 -2.921 -0.373", "H 0.200 0.451 -1.960", "H 0.795 -1.681 0.196", "H -1.906 -3.118 -1.915", "H -0.759 2.281 0.659"], "saddle 3": ["O 1.812 -1.538 -0.695", "Ga 1.797 -0.223 0.737", "O 3.391 0.692 0.769", "O 1.574 -1.229 2.275", "O 0.341 0.836 0.320", "Sn -1.249 0.327 -0.881", "O 0.088 -0.419 -2.260", "O -2.797 -0.169 -2.100", "O -1.098 2.297 -1.690", "F 0.266 -3.362 -0.216", "F -2.534 1.013 0.534", "O 0.559 3.188 -0.196", "O -1.431 -1.569 0.178", "O -1.045 -1.340 2.797", "H 1.238 -2.379 -0.452", "H 3.408 1.397 0.104", "H -3.636 -0.109 -1.618", "H 2.156 -0.936 2.992", "H -0.346 -0.999 -2.905", "H -0.264 2.918 -0.991", "H -1.948 2.765 -1.705", "H -0.761 -2.314 -0.039", "H 1.386 3.379 -0.668", "H -0.053 -1.267 2.708", "H -1.366 -1.452 1.173", "H 0.593 2.105 0.143", "H -1.335 -0.476 3.128", "H 1.255 -1.133 -1.443"]}, "run_times": ["search by a learned potential (OrbMol-v2) plus a model of solvation (28 atoms): 997 s on 32 vCPUs (AMD EPYC).", "convergence of saddles, with the descents to their ends, by B3LYP-D4 in C-PCM water, in PySCF, 13 runs (28 atoms): 509 to 1,322 s each on 16 vCPUs (AMD EPYC, Intel Xeon).", "relaxation of the lowest candidates by B3LYP-D4 in C-PCM water, in PySCF, 5 runs (28 atoms): 189 to 691 s each on 16 vCPUs (AMD EPYC, Intel Xeon).", "search by a learned potential (OrbMol-v2) plus a model of solvation, 5 runs (12 to 28 atoms): 138 to 2,082 s each on 16 vCPUs (AMD EPYC, Intel Xeon).", "vibrations by B3LYP-D4 in C-PCM water, in PySCF, 9 runs (28 atoms): 739 to 1,205 s each on 32 vCPUs (AMD EPYC, Intel Xeon).", "def2-TZVPD single points in PySCF, in four functionals in SMD water, and in ωB97M-V also in C-PCM and a vacuum, 16 runs (28 atoms): 639 to 1,270 s each on 8 vCPUs (AMD EPYC, Intel Xeon).", "relaxation of the lowest candidates by B3LYP-D4 in C-PCM water, in PySCF (16 atoms): 330 s on 8 vCPUs (AMD EPYC).", "vibrations by B3LYP-D4 in C-PCM water, in PySCF (16 atoms): 358 s on 16 vCPUs (Intel Xeon).", "relaxation of the lowest candidates by B3LYP-D4 in C-PCM water, in PySCF, 7 runs (2 to 12 atoms): 12 to 134 s each on 4 vCPUs (AMD EPYC, Intel Xeon).", "vibrations by B3LYP-D4 in C-PCM water, in PySCF, 6 runs (2 to 12 atoms): 7 to 189 s each on 4 vCPUs (AMD EPYC, Intel Xeon).", "def2-TZVPD single points in PySCF, in four functionals in SMD water, and in ωB97M-V also in C-PCM and a vacuum, 6 runs (2 to 16 atoms): 11 to 539 s each on 4 vCPUs (AMD EPYC, Intel Xeon).", "search by a learned potential (OrbMol-v2) plus a model of solvation, 3 runs (2 to 10 atoms): 11 to 220 s each on 4 vCPUs (AMD EPYC)."]}